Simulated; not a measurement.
{"formula": "Ac2MgCrO6", "space_group": "P2_1/c", "property": "magnetocrystalline anisotropy and orbital moments", "method": {"name": "r²SCAN with spin–orbit coupling, in the projected form, by second variation, without the spins' canting", "program": "dft", "known_error": "Our tests hardly cover such a crystal, and so don't give its error. r²SCAN has no unique form for spins that can tilt. On 60 random magnets with small cells, in the DFT code but with older PAW data and coarser k-meshes, the spin–orbit part in its multicollinear form, which we trust less, differed from the projected form's by a median of 21%, and had the other sign for 6."}, "notes": ["The anisotropy is for 0 K, and includes the dipolar energy. We haven't tested the orbital moments against measurements.", "The remaining notes are on the crystal's structure and ground state.", "The crystal's structure is within 0.1 Å of space group C2/m.", "r²SCAN+U can choose the wrong magnetic order, or give one to a crystal that really has none."], "caution": "Some of these results are doubtful; see the notes after them.", "values": {"anisotropy_constant_MJ_per_m3": 0.0011, "anisotropy_energy_meV_per_magnetic_atom": 0.0008, "easy_axis": "b", "hard_axis": "[0.42 0 1]", "direction_is_clear_of_the_known_error": false, "spin_magnetisation_T": 0.19, "orbital_moments_μB": {"spins along b": {"Cr": -0.007}, "spins along [1 0 0.23]": {"Cr": -0.01}}}, "structure": {"cell": {"a": 5.623, "b": 5.596, "c": 9.628, "beta": 125.75}, "sites": [["Mg", "2a", 0, 0, 0], ["Cr", "2d", 0.5, 0, 0.5], ["Ac", "4e", 0.2513, 0.0004, 0.7501], ["O", "4e", 0.222, 0.0012, 0.2598], ["O", "4e", 0.2795, 0.7393, 0.0187], ["O", "4e", 0.2758, 0.2536, 0.021]], "relaxed_in": "r²SCAN+U (U = 1 eV on Cr)", "starting_structure": "a calculated one from the Alexandria database"}, "ground_state": {"method": "r²SCAN+U", "program": "dft", "energy_above_hull_meV_per_atom": 0, "magnetic_order": "ferromagnetic"}, "notes_on_the_results": {"notes": ["These values may be far off, even in sign, since it is an insulator whose Cr has 2 of one spin's d orbitals, and none of the other's, over 80% full.", "Spin–orbit coupling is added to the collinear state by second variation. In r²SCAN the spin moments within atomic spheres are Cr 1.63 μB. This calculation leaves out the U, so its moments and gap differ from the ground state's. Without spin–orbit coupling, and on a rough k-mesh, the gap is about 0.6 eV.", "The easiest direction comes out as b. Spins along [1 0 0.23] cost 0.0008 meV per magnetic atom more, and along [0.42 0 1], the hardest, 0.0236. The barrier between the first two is K = 0.0011 MJ/m³, to within about 0.0018 from the k-points and their smearing. K is too near its error, so which direction is easier isn't settled.", "In meV per magnetic atom, the energy along [1 0 0.23] less that along b is made of +0.0003 from spin–orbit coupling in second variation and +0.0006 from the dipolar fields between the atoms (without a sample's shape). Half the change in each element's spin–orbit energy is Mg +0.0000, Cr −0.0096, Ac +0.0086, O +0.0011. That splits what two elements cause together equally between them, and would add up to the first part if second order were exact.", "Orbital moments are means over a site's atoms, projected on orthogonalised (Löwdin) atomic orbitals, in second variation, and positive where parallel to the atom's spin.", "The anisotropy field 2|K|/M would be 0.0145 T and the hardness 0.20, but no field, magnetic hardness or energy product is given as a value, since K's sign isn't settled.", "The elements' parts nearly cancel, so second variation may be far off a self-consistent result.", "The dipolar part is summed over the spin density of the run without spin–orbit coupling. It leaves out each atom's field on itself, taking an atom to be all the points that lie nearest to it. With touching spheres as the atoms, it would be +0.0013 meV per magnetic atom, in place of +0.0006.", "In its projected form, r²SCAN sees the spin density only along the direction that is being tested, so a tilt of the spins away from that direction has no exchange field. Symmetry lets the spins cant when they lie along some of these directions. The projected form leaves out the energy of that canting, which can exceed the whole anisotropy, and reverse its sign. Second variation in the multicollinear form, which includes canting but can also give an ion a false anisotropy, above all one of spin ½, would make the whole energy along [1 0 0.23] less that along b +0.0117 meV per magnetic atom, in place of +0.0008.", "The finest k-mesh has 600 points, with a smearing of 0.05 eV. The directions are compared by their free energies at that smearing. The PAW data and the cutoff, of 594 eV, are the defaults of the DFT code.", "The remaining notes are on the crystal's structure and ground state.", "In our tests on oxides of tetravalent or pentavalent Cr, so narrow a gap in r²SCAN with a U was typically a quarter of HSE06's. So it may be several times too narrow, though the only one that we could set against measurement was too wide."]}, "run_times": {"this_property": ["r²SCAN single point (20 atoms, 75 k-points, spin-polarised): 45 s on 4 vCPUs (Intel Xeon).", "NumPy and SciPy, dipolar sum over the spin density: 20 s on 4 vCPUs (Intel Xeon).", "r²SCAN single point with force-theorem magnetic anisotropy, continued from the converged state, 2 runs (20 atoms, 75 k-points, 600-point k-mesh for the non-self-consistent bands, spin-polarised): 7.9 to 8.9 min each on 4 vCPUs (Intel Xeon).", "Together these used 71 vCPU-minutes."]}}